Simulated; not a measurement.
{"formula": "ZnAl2O4", "space_group": "Fd-3m", "property": "Seebeck coefficient against doping and temperature", "of": {"carriers": "electrons"}, "method": {"name": "Boltzmann equation at a constant relaxation time, on r²SCAN's bands with spin–orbit coupling", "program": "The DFT code and BoltzTraP2 26.3.1", "known_error": "In our only tests with gaps over 1 eV in r²SCAN, on three oxides and TiCoSb, whose gaps reach 2.2 eV, it fell short of all 14 measured coefficients, typically by a third."}, "notes": ["BoltzTraP2 interpolated the bands from 81 k-points that symmetry leaves distinct, and misses further points near the edges by about 1 meV.", "Each mass is that of one parabolic band with as many electrons and the same conductivity or Seebeck coefficient.", "While one sign of carrier conducts, the coefficient depends on how the relaxation time changes with energy, and not on its length. The second set of values has scattering in proportion to the density of states, which in doped crystals missed measurements by more, nearly always falling short, and sometimes had the wrong sign.", "The highest power factor is sought among the dopings of 10¹⁷ to 10²¹ per cm³ that give the coefficient the carriers' own sign, and leave the Fermi level within 0.5 eV of the gap.", "Doping only moves the Fermi level in the static crystal's bands, which is crude at 10²¹ per cm³. Phonon drag and polarons are left out, and whether the crystal can be so doped or so heated isn't calculated.", "The remaining notes are on the crystal's structure and ground state.", "The gap in r²SCAN is typically 20 to 30% too narrow, by our tests."], "caution": "Some of these results are doubtful; see the notes after them.", "structure": {"origin_choice": 2, "cell": {"a": 8.079}, "sites": [["Zn", "8a", 0.125, 0.125, 0.125], ["Al", "16d", 0.5, 0.5, 0.5], ["O", "32e", 0.2641, 0.2641, 0.2641]], "relaxed_in": "r²SCAN", "starting_structure": "a measured one from the Crystallography Open Database"}, "values": {"net_doping_per_cm3": [1e+18, 1e+19, 1e+20, 1e+21], "seebeck_coefficient_microvolt_per_K": {"300 K": [-367, -180, -53, null], "600 K": [-457, -263, -100, null], "900 K": [-511, -315, -138, null]}, "seebeck_coefficient_with_scattering_by_density_of_states_microvolt_per_K": {"300 K": [-318, -139, -32, null], "600 K": [-408, -216, -65, null], "900 K": [-460, -265, -96, null]}, "conductivity_over_relaxation_time_1e18_per_ohm_m_s": {"300 K": [0.074, 0.73, 6.9, null], "600 K": [0.072, 0.71, 6.8, null], "900 K": [0.07, 0.69, 6.6, null]}, "fermi_level_above_the_conduction_band_bottom_eV": {"300 K": [-0.04, 0.03, 0.2, null], "600 K": [-0.14, -0.02, 0.19, null], "900 K": [-0.27, -0.08, 0.17, null]}, "conductivity_mass_in_electron_masses": {"300 K": [0.38, 0.38, 0.41, null], "600 K": [0.39, 0.4, 0.42, null], "900 K": [0.41, 0.41, 0.43, null]}, "seebeck_mass_in_electron_masses": {"300 K": [0.37, 0.37, 0.38, null], "600 K": [0.38, 0.38, 0.39, null], "900 K": [0.38, 0.38, 0.39, null]}, "highest_power_factor_over_relaxation_time_1e10_W_per_m_K2_s": {"300 K": 2.5, "600 K": 7.0, "900 K": 13}, "doping_at_that_power_factor_per_cm3": {"300 K": 2e+19, "600 K": 6e+19, "900 K": 1e+20}, "seebeck_coefficient_at_that_power_factor_microvolt_per_K": {"300 K": -129, "600 K": -134, "900 K": -135}, "gap_of_these_bands_eV": 4.77}, "ground_state": {"method": "r²SCAN", "program": "dft", "energy_above_hull_meV_per_atom": 0, "magnetic_order": "none"}, "notes_on_the_results": {"notes": ["The bands have a gap of 4.77 eV, against a gap of 4.77 eV without spin–orbit coupling.", "Within 0.3 eV of their bottom, the conduction bands have minima at Γ (one valley).", "A null Seebeck coefficient at one doping is where the Fermi level would lie over 0.5 eV beyond the gap, which wasn't calculated."]}, "run_times": {"this_property": ["r²SCAN+SOC single point with band energies, 3 runs (14 atoms, 4×4×4 k-mesh): from 10 s (bands at 20 k-points) to 24 s (bands at 60 k-points) on 16 vCPUs, summing to 52 s.", "BoltzTraP2, band interpolation and Boltzmann transport (14 atoms, 10 bands, 81 irreducible k-points): 9 s on 4 vCPUs (Intel Xeon).", "BoltzTraP2, band interpolation and search for valleys (14 atoms, 10 bands, 81 irreducible k-points): 4 s on 4 vCPUs (Intel Xeon).", "Together these used 15 vCPU-minutes."]}}